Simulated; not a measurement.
{"material": "Hg₀.₁₈₇₅Zn₀.₈₁₂₅Se/GaAs₀.₆₂₅P₀.₃₇₅ on GaAs(110)", "family": "junctions between semiconductors of different families", "design": {"substrate": "GaAs", "face": "110", "first": "Hg0.1875Zn0.8125Se", "second": "GaAs0.625P0.375"}, "junction": "Hg₀.₁₈₇₅Zn₀.₈₁₂₅Se/GaAs₀.₆₂₅P₀.₃₇₅ on GaAs(110)", "substrate": "GaAs", "face": "110", "method": "VASP. Each layer is strained to the substrate's lattice and relaxed in r²SCAN+rVV10. Its band edges are HSE06's, plus the shift that spin–orbit coupling gives the valence edge in r²SCAN. A superlattice of the two, relaxed in r²SCAN, lines them up. An alloy's conduction edge is the centre of its lowest unfolded valley. Its valence edge comes from the centre of its cell's three top levels, split again by the standard three-band formula, with its parents' calculated splitting under this strain and the cell's own strength of spin–orbit coupling.", "check_against_measurements": {"summary": "Against 14 measured junctions between families, the barrier for holes missed by 0.38 eV on average and by up to 0.75. Ten have germanium or its tin alloy as one side, six of them from one laboratory, and all ten steps came out too large in size. Only two join a III–V to a II–VI, and both came out about 0.2 eV too small. The other two, with silicon and copper chloride, came out 0.6 eV too small, and silicon-rich layers were left out of these rules after that was seen. Ten were measured on (001), where the offset depends on the interface's make-up, and all were calculated on (110). Barriers for electrons missed by 0.34 on average, their changes were no better than predicting none, and the gaps weren't scored.", "properties": {"barrier for holes": {"bar": "missed, with values 0.38 eV off on average against a bar of 0.34, though its error in a change is 0.17 where predicting no change has 0.49", "least_change_taken_as_resolved": "0.65 eV"}}, "failed": {"barrier for electrons": "an error in a change of 0.34 eV, against a bar of 0.17 and 0.33 for predicting no change"}}, "limits": "The atoms are at rest and the interfaces abrupt. Each layer is taken as coherent and uniform, whether or not it could be grown so. This method's gaps are mostly too small, by up to about 0.3 eV in cubic III–V compounds, 0.5 in cubic II–VI ones and 0.9 in ZnO, so it can close a narrow gap that is really open. Real interfaces between families mix and dope each other, which is left out. Against the centre of the top levels in cells of 256 atoms, in r²SCAN without spin–orbit coupling, an alloy's valence edge was mostly within 0.04 eV, but up to 0.12 too low in alloys of very unlike anions, whose highest, partly localised level lay up to 0.18 above it. The small cell also mixes the valleys, so the conduction edge can lie 0.3 eV above the cell's lowest level, and is then uncertain by about 0.1.", "definition": "A barrier is the step in energy that a carrier meets in passing from the first layer into the second, as the mean of the superlattice's two interfaces. For electrons it is the second layer's conduction edge less the first's, and for holes the first layer's valence edge less the second's.", "barriers_eV": {"HSE06": {"electrons": 0.375, "holes": -0.538}, "HSE06 with spin–orbit coupling": {"electrons": 0.375, "holes": -0.491}}, "alignment_as_calculated": "of type II, with electrons in the first layer and holes in the second, whose edges lie 1.17 eV apart, though its smaller barrier is near enough to zero for the method's error to change the type", "first_layer": {"material": "Hg0.1875Zn0.8125Se", "cell": "one special quasirandom structure of 32 atoms", "unstrained_a_by_Vegards_law_A": 5.744, "mean_strain_in_plane_percent": -1.62, "strain_along_growth_axis_percent": 1.32, "mean_tensile_stress_in_plane_GPa": -1.6, "mean_bond_lengths_A": {"Hg–Se": 2.628, "Zn–Se": 2.44}, "band_gap_eV": {"HSE06": 1.759, "HSE06 with spin–orbit coupling": 1.664}, "HSE06_valleys_above_conduction_edge_eV": {"Γ": [0.0], "L": [1.5, 1.5, 1.23, 1.23], "X": [1.86, 1.86, 1.68], "Δ": [1.98, 1.98, 1.76]}, "splitting_of_top_two_valence_bands_from_its_parents_under_this_strain_eV": 0.095, "small_cells_own_highest_level_above_the_valence_edge_eV": 0.035, "structure_before_relaxing": {"cell_A": [[7.992, 0.0, 0.0], [0.0, 11.302, 0.0], [0.0, 0.0, 8.203]], "symbols": ["Hg", "Se", "Zn", "Se", "Zn", "Se", "Zn", "Se", "Hg", "Se", "Zn", "Se", "Zn", "Se", "Zn", "Se", "Zn", "Se", "Zn", "Se", "Zn", "Se", "Zn", "Se", "Hg", "Se", "Zn", "Se", "Zn", "Se", "Zn", "Se"], "positions_A": [[0.0, 0.0, 1.025], [0.0, 1.413, 3.076], [1.998, 2.826, 3.076], [1.998, 4.238, 1.025], [0.0, 0.0, 5.127], [0.0, 1.413, 7.178], [1.998, 2.826, 7.178], [1.998, 4.238, 5.127], [0.0, 5.651, 1.025], [0.0, 7.064, 3.076], [1.998, 8.476, 3.076], [1.998, 9.889, 1.025], [0.0, 5.651, 5.127], [0.0, 7.064, 7.178], [1.998, 8.476, 7.178], [1.998, 9.889, 5.127], [3.996, 0.0, 1.025], [3.996, 1.413, 3.076], [5.994, 2.826, 3.076], [5.994, 4.238, 1.025], [3.996, 0.0, 5.127], [3.996, 1.413, 7.178], [5.994, 2.826, 7.178], [5.994, 4.238, 5.127], [3.996, 5.651, 1.025], [3.996, 7.064, 3.076], [5.994, 8.476, 3.076], [5.994, 9.889, 1.025], [3.996, 5.651, 5.127], [3.996, 7.064, 7.178], [5.994, 8.476, 7.178], [5.994, 9.889, 5.127]]}, "structure_after_relaxing": {"cell_A": [[7.992, 0.0, 0.0], [0.0, 11.302, 0.0], [0.0, 0.0, 8.231]], "symbols": ["Hg", "Se", "Zn", "Se", "Zn", "Se", "Zn", "Se", "Hg", "Se", "Zn", "Se", "Zn", "Se", "Zn", "Se", "Zn", "Se", "Zn", "Se", "Zn", "Se", "Zn", "Se", "Hg", "Se", "Zn", "Se", "Zn", "Se", "Zn", "Se"], "positions_A": [[0.0, 0.051, 1.029], [0.0, 1.474, 3.232], [2.029, 2.806, 3.154], [1.996, 3.991, 1.029], [-0.0, -0.003, 5.144], [-0.0, 1.474, 7.057], [2.029, 2.806, 7.135], [2.011, 4.246, 5.144], [0.0, 5.71, 1.029], [-0.0, 7.158, 3.216], [2.013, 8.529, 3.137], [2.107, 9.768, 1.029], [0.0, 5.653, 5.144], [0.0, 7.158, 7.073], [2.013, 8.529, 7.151], [2.001, 9.927, 5.144], [3.996, 0.007, 1.029], [3.996, 1.357, 3.099], [5.962, 2.806, 3.154], [5.996, 3.991, 1.029], [3.996, 0.017, 5.144], [3.996, 1.357, 7.189], [5.962, 2.806, 7.135], [5.981, 4.246, 5.144], [3.996, 5.703, 1.029], [3.996, 7.129, 3.224], [5.979, 8.529, 3.137], [5.884, 9.768, 1.029], [3.996, 5.65, 5.144], [3.996, 7.129, 7.065], [5.979, 8.529, 7.151], [5.991, 9.927, 5.144]]}}, "second_layer": {"material": "GaAs0.625P0.375", "cell": "one special quasirandom structure of 32 atoms", "unstrained_a_by_Vegards_law_A": 5.57, "mean_strain_in_plane_percent": 1.45, "strain_along_growth_axis_percent": -0.76, "mean_tensile_stress_in_plane_GPa": 2.5, "mean_bond_lengths_A": {"Ga–As": 2.454, "Ga–P": 2.389}, "band_gap_eV": {"HSE06": 1.596, "HSE06 with spin–orbit coupling": 1.548}, "HSE06_valleys_above_conduction_edge_eV": {"Γ": [0.0], "L": [0.12, 0.12, 0.33, 0.32], "Δ": [0.37, 0.37, 0.4], "X": [0.41, 0.41, 0.39]}, "splitting_of_top_two_valence_bands_from_its_parents_under_this_strain_eV": 0.12, "small_cells_own_highest_level_above_the_valence_edge_eV": 0.022, "structure_before_relaxing": {"cell_A": [[7.992, 0.0, 0.0], [0.0, 11.302, 0.0], [0.0, 0.0, 7.809]], "symbols": ["Ga", "As", "Ga", "As", "Ga", "As", "Ga", "As", "Ga", "As", "Ga", "As", "Ga", "As", "Ga", "P", "Ga", "As", "Ga", "As", "Ga", "As", "Ga", "P", "Ga", "P", "Ga", "P", "Ga", "P", "Ga", "P"], "positions_A": [[0.0, 0.0, 0.976], [0.0, 1.413, 2.928], [1.998, 2.826, 2.928], [1.998, 4.238, 0.976], [0.0, 0.0, 4.881], [0.0, 1.413, 6.833], [1.998, 2.826, 6.833], [1.998, 4.238, 4.881], [0.0, 5.651, 0.976], [0.0, 7.064, 2.928], [1.998, 8.476, 2.928], [1.998, 9.889, 0.976], [0.0, 5.651, 4.881], [0.0, 7.064, 6.833], [1.998, 8.476, 6.833], [1.998, 9.889, 4.881], [3.996, 0.0, 0.976], [3.996, 1.413, 2.928], [5.994, 2.826, 2.928], [5.994, 4.238, 0.976], [3.996, 0.0, 4.881], [3.996, 1.413, 6.833], [5.994, 2.826, 6.833], [5.994, 4.238, 4.881], [3.996, 5.651, 0.976], [3.996, 7.064, 2.928], [5.994, 8.476, 2.928], [5.994, 9.889, 0.976], [3.996, 5.651, 4.881], [3.996, 7.064, 6.833], [5.994, 8.476, 6.833], [5.994, 9.889, 4.881]]}, "structure_after_relaxing": {"cell_A": [[7.992, 0.0, 0.0], [0.0, 11.302, 0.0], [0.0, 0.0, 7.817]], "symbols": ["Ga", "As", "Ga", "As", "Ga", "As", "Ga", "As", "Ga", "As", "Ga", "As", "Ga", "As", "Ga", "P", "Ga", "As", "Ga", "As", "Ga", "As", "Ga", "P", "Ga", "P", "Ga", "P", "Ga", "P", "Ga", "P"], "positions_A": [[-0.055, -0.057, 0.977], [-0.016, 1.395, 2.947], [2.004, 2.805, 2.933], [2.014, 4.27, 0.977], [-0.001, -0.103, 4.886], [-0.016, 1.395, 6.825], [2.004, 2.805, 6.838], [2.011, 4.271, 4.886], [-0.001, 5.668, 0.977], [-0.013, 7.099, 2.947], [2.047, 8.457, 2.981], [2.012, 9.875, 0.977], [-0.053, 5.621, 4.886], [-0.013, 7.099, 6.825], [2.047, 8.457, 6.79], [2.014, 9.87, 4.886], [4.049, -0.035, 0.977], [4.011, 1.398, 2.947], [5.987, 2.855, 2.983], [5.979, 4.27, 0.977], [3.998, -0.083, 4.886], [4.011, 1.398, 6.824], [5.987, 2.855, 6.788], [5.978, 4.271, 4.886], [3.999, 5.74, 0.977], [4.012, 7.094, 2.946], [5.947, 8.503, 2.934], [5.977, 9.871, 0.977], [4.047, 5.694, 4.886], [4.012, 7.094, 6.825], [5.947, 8.503, 6.837], [5.978, 9.872, 4.886]]}}, "superlattice_before_relaxing": {"cell_A": [[7.992, 0.0, 0.0], [0.0, 11.302, 0.0], [0.0, 0.0, 32.096]], "symbols": ["Hg", "Se", "Zn", "Se", "Zn", "Se", "Zn", "Se", "Hg", "Se", "Zn", "Se", "Zn", "Se", "Zn", "Se", "Zn", "Se", "Zn", "Se", "Zn", "Se", "Zn", "Se", "Hg", "Se", "Zn", "Se", "Zn", "Se", "Zn", "Se", "Hg", "Se", "Zn", "Se", "Zn", "Se", "Zn", "Se", "Hg", "Se", "Zn", "Se", "Zn", "Se", "Zn", "Se", "Zn", "Se", "Zn", "Se", "Zn", "Se", "Zn", "Se", "Hg", "Se", "Zn", "Se", "Zn", "Se", "Zn", "Se", "Ga", "As", "Ga", "As", "Ga", "As", "Ga", "As", "Ga", "As", "Ga", "As", "Ga", "As", "Ga", "P", "Ga", "As", "Ga", "As", "Ga", "As", "Ga", "P", "Ga", "P", "Ga", "P", "Ga", "P", "Ga", "P", "Ga", "As", "Ga", "As", "Ga", "As", "Ga", "As", "Ga", "As", "Ga", "As", "Ga", "As", "Ga", "P", "Ga", "As", "Ga", "As", "Ga", "As", "Ga", "P", "Ga", "P", "Ga", "P", "Ga", "P", "Ga", "P"], "positions_A": [[0.0, 0.051, 1.029], [0.0, 1.474, 3.232], [2.029, 2.806, 3.154], [1.996, 3.991, 1.029], [0.0, 11.299, 5.144], [0.0, 1.474, 7.057], [2.029, 2.806, 7.135], [2.011, 4.246, 5.144], [0.0, 5.71, 1.029], [0.0, 7.158, 3.216], [2.013, 8.529, 3.137], [2.107, 9.768, 1.029], [0.0, 5.653, 5.144], [0.0, 7.158, 7.073], [2.013, 8.529, 7.151], [2.001, 9.927, 5.144], [3.996, 0.007, 1.029], [3.996, 1.357, 3.099], [5.962, 2.806, 3.154], [5.996, 3.991, 1.029], [3.996, 0.017, 5.144], [3.996, 1.357, 7.189], [5.962, 2.806, 7.135], [5.981, 4.246, 5.144], [3.996, 5.703, 1.029], [3.996, 7.129, 3.224], [5.979, 8.529, 3.137], [5.884, 9.768, 1.029], [3.996, 5.65, 5.144], [3.996, 7.129, 7.065], [5.979, 8.529, 7.151], [5.991, 9.927, 5.144], [0.0, 0.051, 9.26], [0.0, 1.474, 11.462], [2.029, 2.806, 11.385], [1.996, 3.991, 9.26], [0.0, 11.299, 13.375], [0.0, 1.474, 15.288], [2.029, 2.806, 15.365], [2.011, 4.246, 13.375], [0.0, 5.71, 9.26], [0.0, 7.158, 11.446], [2.013, 8.529, 11.368], [2.107, 9.768, 9.26], [0.0, 5.653, 13.375], [0.0, 7.158, 15.304], [2.013, 8.529, 15.382], [2.001, 9.927, 13.375], [3.996, 0.007, 9.26], [3.996, 1.357, 11.33], [5.962, 2.806, 11.385], [5.996, 3.991, 9.26], [3.996, 0.017, 13.375], [3.996, 1.357, 15.42], [5.962, 2.806, 15.365], [5.981, 4.246, 13.375], [3.996, 5.703, 9.26], [3.996, 7.129, 11.455], [5.979, 8.529, 11.368], [5.884, 9.768, 9.26], [3.996, 5.65, 13.375], [3.996, 7.129, 15.295], [5.979, 8.529, 15.382], [5.991, 9.927, 13.375], [7.937, 11.245, 17.439], [7.976, 1.395, 19.408], [2.004, 2.805, 19.395], [2.014, 4.27, 17.439], [7.99, 11.199, 21.347], [7.976, 1.395, 23.286], [2.004, 2.805, 23.3], [2.011, 4.271, 21.347], [7.991, 5.668, 17.439], [7.978, 7.099, 19.408], [2.047, 8.457, 19.443], [2.012, 9.875, 17.439], [7.939, 5.621, 21.347], [7.978, 7.099, 23.286], [2.047, 8.457, 23.252], [2.014, 9.87, 21.347], [4.049, 11.267, 17.439], [4.011, 1.398, 19.409], [5.987, 2.855, 19.445], [5.979, 4.27, 17.439], [3.998, 11.219, 21.347], [4.011, 1.398, 23.286], [5.987, 2.855, 23.25], [5.978, 4.271, 21.347], [3.999, 5.74, 17.439], [4.012, 7.094, 19.408], [5.947, 8.503, 19.396], [5.977, 9.871, 17.439], [4.047, 5.694, 21.347], [4.012, 7.094, 23.287], [5.947, 8.503, 23.299], [5.978, 9.872, 21.347], [7.937, 11.245, 25.256], [7.976, 1.395, 27.225], [2.004, 2.805, 27.212], [2.014, 4.27, 25.256], [7.99, 11.199, 29.164], [7.976, 1.395, 31.104], [2.004, 2.805, 31.117], [2.011, 4.271, 29.164], [7.991, 5.668, 25.256], [7.978, 7.099, 27.226], [2.047, 8.457, 27.26], [2.012, 9.875, 25.256], [7.939, 5.621, 29.164], [7.978, 7.099, 31.103], [2.047, 8.457, 31.069], [2.014, 9.87, 29.164], [4.049, 11.267, 25.256], [4.011, 1.398, 27.226], [5.987, 2.855, 27.262], [5.979, 4.27, 25.256], [3.998, 11.219, 29.164], [4.011, 1.398, 31.103], [5.987, 2.855, 31.067], [5.978, 4.271, 29.164], [3.999, 5.74, 25.256], [4.012, 7.094, 27.225], [5.947, 8.503, 27.213], [5.977, 9.871, 25.256], [4.047, 5.694, 29.164], [4.012, 7.094, 31.104], [5.947, 8.503, 31.116], [5.978, 9.872, 29.164]]}, "superlattice_after_relaxing": {"cell_A": [[7.992, 0.0, 0.0], [0.0, 11.302, 0.0], [0.0, 0.0, 32.096]], "symbols": ["Hg", "Se", "Zn", "Se", "Zn", "Se", "Zn", "Se", "Hg", "Se", "Zn", "Se", "Zn", "Se", "Zn", "Se", "Zn", "Se", "Zn", "Se", "Zn", "Se", "Zn", "Se", "Hg", "Se", "Zn", "Se", "Zn", "Se", "Zn", "Se", "Hg", "Se", "Zn", "Se", "Zn", "Se", "Zn", "Se", "Hg", "Se", "Zn", "Se", "Zn", "Se", "Zn", "Se", "Zn", "Se", "Zn", "Se", "Zn", "Se", "Zn", "Se", "Hg", "Se", "Zn", "Se", "Zn", "Se", "Zn", "Se", "Ga", "As", "Ga", "As", "Ga", "As", "Ga", "As", "Ga", "As", "Ga", "As", "Ga", "As", "Ga", "P", "Ga", "As", "Ga", "As", "Ga", "As", "Ga", "P", "Ga", "P", "Ga", "P", "Ga", "P", "Ga", "P", "Ga", "As", "Ga", "As", "Ga", "As", "Ga", "As", "Ga", "As", "Ga", "As", "Ga", "As", "Ga", "P", "Ga", "As", "Ga", "As", "Ga", "As", "Ga", "P", "Ga", "P", "Ga", "P", "Ga", "P", "Ga", "P"], "positions_A": [[-0.007, 0.109, 0.925], [-0.001, 1.36, 3.264], [2.021, 2.702, 3.19], [2.019, 4.004, 1.119], [-0.006, 11.191, 5.184], [-0.002, 1.363, 7.109], [2.025, 2.703, 7.184], [2.008, 4.136, 5.19], [-0.001, 5.759, 0.945], [0.001, 7.036, 3.274], [2.02, 8.39, 3.179], [2.091, 9.712, 1.078], [-0.001, 5.54, 5.196], [-0.002, 7.058, 7.118], [2.014, 8.423, 7.175], [2.003, 9.825, 5.168], [4.006, -0.033, 1.062], [3.995, 1.268, 3.161], [5.968, 2.701, 3.179], [5.974, 4.001, 1.094], [3.995, -0.082, 5.193], [3.996, 1.261, 7.234], [5.965, 2.705, 7.172], [5.98, 4.138, 5.179], [3.997, 5.817, 0.802], [3.992, 6.98, 3.218], [5.97, 8.38, 3.184], [5.902, 9.706, 1.086], [3.993, 5.541, 5.173], [3.995, 7.019, 7.104], [5.974, 8.424, 7.184], [5.983, 9.82, 5.172], [-0.004, -0.043, 9.329], [0.001, 1.381, 11.538], [2.03, 2.712, 11.386], [1.994, 3.916, 9.289], [0.001, 11.222, 13.469], [-0.006, 1.384, 15.439], [2.013, 2.838, 15.448], [2.008, 4.161, 13.372], [-0.003, 5.636, 9.32], [0.002, 7.088, 11.502], [2.016, 8.451, 11.391], [2.106, 9.672, 9.282], [-0.002, 5.564, 13.408], [-0.013, 7.035, 15.389], [1.995, 8.477, 15.452], [2.002, 9.836, 13.405], [4.0, -0.101, 9.289], [3.997, 1.262, 11.347], [5.963, 2.71, 11.383], [5.997, 3.913, 9.283], [4.004, -0.076, 13.387], [4.008, 1.373, 15.376], [5.986, 2.855, 15.453], [5.987, 4.16, 13.368], [3.997, 5.63, 9.335], [3.995, 7.047, 11.544], [5.975, 8.447, 11.423], [5.886, 9.663, 9.301], [4.002, 5.568, 13.479], [4.011, 7.047, 15.449], [5.999, 8.534, 15.534], [5.997, 9.831, 13.438], [7.946, 11.271, 17.47], [7.976, 1.482, 19.379], [2.002, 2.887, 19.352], [2.01, 4.301, 17.371], [7.991, 11.277, 21.309], [7.976, 1.482, 23.238], [2.004, 2.891, 23.271], [2.014, 4.35, 21.313], [7.992, 5.674, 17.45], [7.979, 7.184, 19.356], [2.046, 8.55, 19.405], [2.003, 9.921, 17.386], [7.94, 5.699, 21.299], [7.979, 7.181, 23.239], [2.046, 8.544, 23.221], [2.014, 9.951, 21.318], [4.041, 11.277, 17.424], [4.011, 1.479, 19.348], [5.989, 2.936, 19.415], [5.984, 4.299, 17.394], [3.997, 11.301, 21.299], [4.009, 1.48, 23.247], [5.985, 2.936, 23.224], [5.975, 4.351, 21.322], [3.998, 5.709, 17.531], [4.011, 7.183, 19.391], [5.948, 8.592, 19.367], [5.988, 9.931, 17.407], [4.046, 5.779, 21.319], [4.011, 7.182, 23.247], [5.947, 8.587, 23.266], [5.978, 9.953, 21.321], [7.936, 11.337, 25.203], [7.974, 1.497, 27.158], [2.004, 2.901, 27.205], [2.015, 4.355, 25.234], [7.991, 11.292, 29.076], [7.984, 1.53, 30.945], [2.052, 2.811, 31.082], [2.026, 4.36, 29.179], [7.991, 5.749, 25.207], [7.978, 7.172, 27.181], [2.042, 8.543, 27.229], [2.008, 9.964, 25.228], [7.941, 5.691, 29.123], [7.985, 7.232, 30.998], [2.05, 8.548, 30.994], [2.014, 9.987, 29.126], [4.047, 11.354, 25.226], [4.01, 1.493, 27.201], [5.983, 2.949, 27.247], [5.977, 4.357, 25.231], [3.997, 11.332, 29.152], [4.009, 1.376, 31.173], [5.941, 2.854, 31.027], [5.962, 4.358, 29.173], [3.997, 5.824, 25.198], [4.011, 7.189, 27.144], [5.951, 8.588, 27.171], [5.979, 9.96, 25.221], [4.043, 5.783, 29.054], [4.004, 7.227, 30.917], [5.943, 8.56, 30.992], [5.977, 9.988, 29.108]]}, "run_times": ["r²SCAN+rVV10 relaxation of a strained layer in VASP, 2 runs (32 atoms): 1,319 to 3,095 s each on 16 vCPUs (AMD EPYC, Intel Xeon).", "r²SCAN and HSE06 levels of a strained layer in VASP, 2 runs (32 atoms): 1,308 to 2,324 s each on 16 vCPUs (AMD EPYC, Intel Xeon).", "r²SCAN levels of a strained layer, without and with spin–orbit coupling, in VASP, 2 runs (32 atoms): 321 to 807 s each on 16 vCPUs (AMD EPYC).", "r²SCAN relaxation of the superlattice in VASP (128 atoms): 2,928 s on 60 vCPUs (Intel Xeon)."]}